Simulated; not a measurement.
{"formula": "Fe2SiS4", "space_group": "Pnma", "property": "a calculation that gave no result", "of": {"calculation": "magnetocrystalline anisotropy", "settings": {"functional": "r2SCAN", "self-consistent": false}}, "method": {"name": "magnetocrystalline anisotropy, for the crystal as relaxed in r²SCAN", "program": "dft"}, "notes": ["The remaining notes are on the crystal's structure and ground state.", "r²SCAN's large moments can open a gap in a chalcogenide or pnictide of Fe, Co or Ni that is really a metal, as FeSe is, though a real gap may also be over twice as wide.", "r²SCAN can choose the wrong magnetic order, or give one to a crystal that really has none."], "caution": "The crystal's structure or ground state is in some doubt; see the notes after the results.", "structure": {"cell": {"a": 12.31, "b": 7.134, "c": 5.802}, "sites": [["Fe", "4a", 0, 0, 0], ["Fe", "4c", 0.2283, 0.25, 0.4886], ["Si", "4c", 0.4122, 0.25, 0.9092], ["S", "4c", 0.0717, 0.25, 0.7396], ["S", "4c", 0.4083, 0.25, 0.2741], ["S", "8d", 0.1661, 0.5144, 0.2518]], "relaxed_in": "r²SCAN", "starting_structure": "a measured one from the Crystallography Open Database"}, "ground_state": {"method": "r²SCAN", "program": "dft", "energy_above_hull_meV_per_atom": 37, "magnetic_order": "antiferromagnetic"}, "notes_on_the_results": {"notes": ["The anisotropy is not settled, since the spins' response to spin–orbit coupling comes out unstable. An unstable response may be the method's fault, or the calculated collinear order may be no minimum.", "The remaining notes are on the crystal's structure and ground state.", "Learned potentials relaxed some other structures of this formula and put them higher, and DFT didn't calculate them, so one may still be lower."]}, "run_times": {"this_calculation": ["r²SCAN single point with force-theorem magnetic anisotropy, stopped by an error, 3 runs (28 atoms, 32 k-points, spin-polarised): 2.0 to 3.5 min each on 16 vCPUs (AMD EPYC), summing to 7.8 min."]}}